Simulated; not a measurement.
{"formula": "Tl3La2CeSe6", "space_group": "C2/m", "property": "relaxed structure and formation energy", "method": {"name": "r²SCAN+rVV10", "program": "our DFT code", "known_error": "On compounds with a large volume per atom in our tests, it missed measured formation enthalpies by 0.06 eV per atom and volumes by 1.7% on average. Its competing phases and elements may have used any of our builds. Put on one zero, their energies agreed within 0.13 meV per atom in nine of ten, but about one magnetic run in fifty ended in another state."}, "notes": ["A learned potential took the relaxation's first steps, and DFT finished it. No distortion of lower symmetry was looked for, except any that an order of spins or orbitals brings, so the crystal may be unstable against one.", "The values with spin–orbit coupling rest on a further run, with no atom moved and the spins started along c. All the others leave it out. In our tests on six compounds, our DFT code and VASP differed by 0.01 eV per atom on average in the coupling's effect on the formation energy.", "The hull is built from a list of measured and predicted phases of these elements, in the same method. Most of those were relaxed by a learned potential and then loosely by DFT, which in a few left the potential's cell as it was.", "Without spin–orbit coupling, which lowers free atoms of Tl, Pb, Bi and Po, the cohesive energy is too high.", "A label such as Tl1 counts that element's sites, in the structure's order.", "Our list of phases has no other structure of this formula, so none was compared.", "r²SCAN leaves the 4f electron of trivalent Ce at the Fermi level, which can make an insulator a metal. A partly filled 4f shell has several states in r²SCAN, and a calculation can end in one that is up to 0.1 eV per atom above the lowest.", "r²SCAN+rVV10 can choose the wrong magnetic order, or give one to a crystal that really has none.", "The moment on Ce is the spin alone, without the orbital moment, which opposes the spin and is usually larger."], "caution": "Some of these results are doubtful; see the notes after them.", "structure": {"cell": {"a": 7.57, "b": 13.11, "c": 8.016, "beta": 108.35}, "sites": [["Tl", "2a", 0, 0, 0], ["Tl", "4g", 0, 0.333, 0], ["La", "4h", 0, 0.1667, 0.5], ["Ce", "2d", 0, 0.5, 0.5], ["Se", "4i", 0.241, 0, 0.7147], ["Se", "8j", 0.2366, 0.3348, 0.714]], "relaxed_in": "r²SCAN+rVV10", "before_relaxation": {"source": "a calculated one from the Alexandria database", "space_group": "C2/m", "cell": {"a": 7.636, "b": 13.227, "c": 8.111, "beta": 108.29}, "sites": [["Tl", "2a", 0, 0, 0], ["Tl", "4g", 0, 0.3332, 0], ["La", "4h", 0, 0.1667, 0.5], ["Ce", "2d", 0, 0.5, 0.5], ["Se", "4i", 0.2405, 0, 0.7108], ["Se", "8j", 0.2349, 0.3351, 0.7101]]}}, "values": {"formation_energy_eV_per_atom": -1.622, "energy_above_hull_meV_per_atom": 0, "cohesive_energy_eV_per_atom": 4.63, "band_gap_eV": 1.0, "gap_is_direct": true, "least_direct_gap_eV": 1.0, "density_g_per_cm3": 6.62, "volume_Å3_per_atom": 31.46, "magnetic_order": "ferromagnetic", "kind_of_order_is_decided_in_this_method": false, "net_moment_μB_per_formula_unit": 1.0, "formation_energy_with_spin_orbit_eV_per_atom": -1.584, "band_gap_with_spin_orbit_eV": 0.94, "dimensions_of_bonding": 3, "is_polar": false, "nearest_neighbours_Å": {"Ce–Se": 2.98, "La–Se": 3.01, "Tl–Se": 3.32}, "neighbours": {"Tl1": "6 Se (4 at 3.32 and 2 at 3.34 Å) [TlSe₆ octahedron, angles 81 to 99°]", "Tl2": "6 Se (4 at 3.32 and 2 at 3.34 Å) [TlSe₆ octahedron, angles 81 to 98°]", "La": "6 Se at 3.01 Å [LaSe₆ octahedron, angles 86 to 94°]", "Ce": "6 Se (4 at 2.98 and 2 at 2.99 Å) [CeSe₆ octahedron, angles 87 to 93°]", "Se1": "1 Ce at 2.99 Å, 2 La at 3.01 Å and 3 Tl (2 at 3.32 and 1 at 3.34 Å)", "Se2": "1 Ce at 2.98 Å, 2 La at 3.01 Å and 3 Tl (2 at 3.32 and 1 at 3.34 Å)"}, "lowest_mixture_of_other_formulas": [{"formula": "TlLaSe2", "space_group": "R-3m", "share_of_atoms": 0.667, "formation_energy_eV_per_atom": -1.645, "structure_is_by_analogy": true}, {"formula": "TlCeSe2", "space_group": "R-3m", "share_of_atoms": 0.333, "formation_energy_eV_per_atom": -1.577, "structure_is_by_analogy": true}], "energy_above_that_mixture_meV_per_atom": 0}, "notes_on_the_results": {"notes": ["Through its 6 Se, each Tl shares edges with 6 Tl, 4 La and 2 Ce, and corners with 4 La and 2 Ce. Through its 6 Se, La shares edges with 6 Tl, 3 La and 3 Ce, and corners with 6 Tl. Through its 6 Se, Ce shares edges with 6 Tl and 6 La, and corners with 6 Tl.", "The formation energy is relative to hcp Tl, double hcp La, fcc Ce and trigonal Se.", "The magnetic order is undecided, since the lowest states are too close to rank with confidence. The spins lie 7.6 Å or more apart and hardly couple, so they would be paramagnetic at all but the lowest temperatures.", "The band gap is direct, at the zone-boundary point k = (0.5, 0.5, −0.5). Both edges of the gap belong to the majority spin. The valence bands are as high at the zone-boundary point k = (0, 0, 0.5), to within 0.01 eV. Here k is in the reciprocal axes of the conventional cell.", "Beside the open 4f shell of trivalent Ce, the gap in r²SCAN+rVV10 usually opens at the 4f levels, and one of this size was typically a third of HSE06's in our tests."]}, "run_times": {"relaxation_and_ground_state": ["The learned potential PET-MAD, first guess at the structure, which DFT may not use (12 atoms): 14 s on 4 vCPUs (AMD EPYC).", "Our DFT code, r²SCAN+rVV10 single point (12 atoms, 3×3×3 k-mesh, spin-polarised): 66 s on 4 vCPUs (AMD EPYC).", "Our DFT code, r²SCAN+rVV10 single point, 6 runs (spin-polarised): from 29 s (12 atoms, 60 k-points, light settings) to 1.7 min (12 atoms, 128 k-points) on 16 vCPUs (Intel Xeon), summing to 5.8 min.", "Our DFT code, r²SCAN+rVV10 relaxation, 3 runs (spin-polarised): from 4.0 min (12 atoms, 108 k-points, 4 steps) to 6.7 min (12 atoms, 60 k-points, 9 steps) on 16 vCPUs (Intel Xeon), summing to 15 min.", "Our DFT code, r²SCAN+rVV10 single point (12 atoms, 60 k-points, light settings): 19 s on 4 vCPUs (Intel Xeon).", "Our DFT code, r²SCAN+rVV10 single point, 2 runs (24 atoms, 32 k-points, spin-polarised, light settings): 27 to 49 s each on 16 vCPUs (Intel Xeon).", "Our DFT code, r²SCAN+rVV10 single point with band energies, 3 runs (12 atoms, spin-polarised): from 60 s (108 k-points, bands at 74 k-points) to 1.9 min (108 k-points, bands at 57 k-points) on 16 vCPUs, summing to 3.9 min.", "Our DFT code, r²SCAN+rVV10+SOC single point with band energies (12 atoms, 3×3×3 k-mesh, bands at 15 k-points): 5.4 min on 16 vCPUs (Intel Xeon).", "Together these used 8.5 vCPU-hours."]}}